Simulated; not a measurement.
{"formula": "Pd7InS2", "space_group": "I4/mmm", "property": "optical response and colour of a metal", "method": {"name": "r²SCAN", "program": "dft", "known_error": "In our tests on 21 metals, its reflectance near 633 nm missed the measured one by 4 percentage points in the median, but by 19 to 28 in copper, TiN and AuAl₂, and in an earlier test by 38 in VN."}, "notes": ["The spectrum is that of independent particles, without local fields or spin–orbit coupling. The free electrons' damping isn't calculated, but taken as 0.1 eV. The transitions between bands are smeared by 0.1 eV, and their lifetimes, which would smooth peaks and dips, are left out.", "A reflectance is a flat surface's at normal incidence, and the colour is that of its mirror reflection in daylight. They and ε are means over polarisations. The film is free-standing and has that mean ε, and the sunlight is AM1.5G. The sphere is far smaller than the wavelength, and a value for a range is a mean over photon energy.", "The lowest plasmon is taken as the first energy at which ε₁ rises through zero with an ε₂ under 2, or under 5 if that zero is sharp. The strongest peak of energy loss can lie far higher. Over 8 eV ε₁ often grazes zero, so the plasmon can be many eV wide, and another zero could have counted. Its energy hasn't been tested against measurement."], "structure": {"cell": {"a": 4.034, "c": 19.562}, "sites": [["Pd", "2a", 0, 0, 0], ["Pd", "4d", 0, 0.5, 0.25], ["Pd", "8g", 0, 0.5, 0.1023], ["In", "2b", 0, 0, 0.5], ["S", "4e", 0, 0, 0.1733]], "relaxed_in": "r²SCAN", "starting_structure": "a calculated one from the Alexandria database"}, "values": {"unscreened_plasma_energy_of_free_electrons_eV": 3.4, "least_unscreened_plasma_energy_over_polarisations_eV": 3.17, "polarisation_of_plasmon_and_onset": "none, as they are those of the mean ε", "lowest_plasmon_eV": 14.95, "interband_onset_eV": null, "reflectance_percent": {"450 nm": 51, "550 nm": 54, "633 nm": 57, "650 nm": 58}, "permittivity_at_633_nm": {"ε1": -4.3, "ε2": 18}, "interband_ε2": {"0.5 eV": 48, "0.75 eV": 46, "1 eV": 44, "1.25 eV": 37, "1.5 eV": 31, "2 eV": 17, "3 eV": 10, "5 eV": 5.1}, "plasmonic_quality_−ε1/ε2_at_633_nm": 0.24, "colour_CIELAB": {"L*": 79, "a*": 1, "b*": 3, "C*": 3}, "sunlight_absorbed_by_an_opaque_piece_percent": 40, "daylight_through_a_10_nm_film_percent": 27, "width_of_hyperbolic_range_eV": 0.0, "absorption_of_a_small_sphere_in_water_um2_per_um3": {"400 to 700 nm": 20, "700 to 1350 nm": 4.5}, "mean_interband_ε2_from_800_to_2500_nm": 40}, "ground_state": {"method": "r²SCAN", "program": "dft", "energy_above_hull_meV_per_atom": 93, "magnetic_order": "none"}, "notes_on_the_results": {"notes": ["The free electrons' plasma energy is 3.40 eV (3.5 across c and 3.2 along c). The mean ε₁ first rises through zero at 0.59 eV, but with an ε₂ of 43 that is too damped to count as a plasmon. The lowest zero that is sharp, or has little loss, is the plasmon at 14.95 eV.", "The mean ε₂ of the transitions between bands is already over 1 at 0.3 eV, the lowest energy that is looked at, so no onset is given. A clear window, in which it stays under 1 just above the plasmon, is looked for only where the plasmon lies under 5 eV.", "At 633 nm, depending on the polarisation, it reflects 56% across c and 61% along c, a contrast of 5 points.", "Between 0.5 and 5 eV, a small sphere of it in water absorbs with its most prominent peak at 4.44 eV, where its cross-section for each volume is 73 μm² per μm³ and ε is −0.83 + 4.7i. The sphere's plasmon needs ε₁ near −3.5 and a small ε₂.", "From 7.64 eV to 8 eV, the highest that is looked at, ε₁ is negative for one polarisation and positive for another, and that is the widest of several such stretches. But to count as hyperbolic it has to be larger in size than ε₂ in both, and no such range is 0.05 eV wide. Within that stretch it comes nearest at 7.99 eV, where ε is −0.22 + 4.3i across c and 0.60 + 5.1i along c."]}, "run_times": {"this_property": ["r²SCAN single point with independent-particle optics (10 atoms, 512 k-points, 161 bands, k·p interpolation between the k-points): 2.8 min on 4 vCPUs (Intel Xeon)."]}}